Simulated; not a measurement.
{"formula": "CaZn5", "space_group": "P6/mmm", "property": "optical response and colour of a metal", "method": {"name": "r²SCAN", "program": "dft", "known_error": "In our tests on 21 metals, its reflectance near 633 nm missed the measured one by 4 percentage points in the median, but by 19 to 28 in copper, TiN and AuAl₂, and in an earlier test by 38 in VN."}, "notes": ["The spectrum is that of independent particles, without local fields or spin–orbit coupling. The free electrons' damping isn't calculated, but taken as 0.1 eV. The transitions between bands are smeared by 0.1 eV, and their lifetimes, which would smooth peaks and dips, are left out.", "A reflectance is a flat surface's at normal incidence, and the colour is that of its mirror reflection in daylight. They and ε are means over polarisations. The film is free-standing and has that mean ε, and the sunlight is AM1.5G. The sphere is far smaller than the wavelength, and a value for a range is a mean over photon energy. The dip is the lowest clear local minimum from 390 to 750 nm, and its place is only rough.", "The lowest plasmon is taken as the first energy at which ε₁ rises through zero with an ε₂ under 2, or under 5 if that zero is sharp. The strongest peak of energy loss can lie far higher. Over 8 eV ε₁ often grazes zero, so the plasmon can be many eV wide, and another zero could have counted. Its energy hasn't been tested against measurement."], "values": {"unscreened_plasma_energy_of_free_electrons_eV": 6.3, "least_unscreened_plasma_energy_over_polarisations_eV": 5.98, "polarisation_of_plasmon_and_onset": "along c", "lowest_plasmon_eV": 11.57, "interband_onset_eV": null, "reflectance_percent": {"450 nm": 62, "550 nm": 65, "633 nm": 59, "650 nm": 58}, "permittivity_at_633_nm": {"ε1": -0.28, "ε2": 27}, "dip_in_reflectance": {"wavelength_nm": 470, "reflectance_percent": 61}, "interband_ε2": {"0.5 eV": 95, "0.75 eV": 38, "1 eV": 14, "1.25 eV": 13, "1.5 eV": 14, "2 eV": 27, "3 eV": 15, "5 eV": 5.2}, "plasmonic_quality_−ε1/ε2_at_633_nm": 0.01, "colour_CIELAB": {"L*": 84, "a*": -3, "b*": 0, "C*": 3}, "sunlight_absorbed_by_an_opaque_piece_percent": 32, "daylight_through_a_10_nm_film_percent": 17, "width_of_hyperbolic_range_eV": 0.0, "absorption_of_a_small_sphere_in_water_um2_per_um3": {"400 to 700 nm": 13, "700 to 1350 nm": 6.1}, "mean_interband_ε2_from_800_to_2500_nm": 29}, "structure": {"cell": {"a": 5.317, "c": 4.169}, "sites": [["Ca", "1a", 0, 0, 0], ["Zn", "2c", "1/3", "2/3", 0], ["Zn", "3g", 0.5, 0, 0.5]], "relaxed_in": "r²SCAN", "starting_structure": "a calculated one from the Materials Project"}, "ground_state": {"method": "r²SCAN", "program": "dft", "energy_above_hull_meV_per_atom": 0, "magnetic_order": "none"}, "notes_on_the_results": {"notes": ["The free electrons' plasma energy is 6.30 eV (6.0 across c and 6.9 along c). The plasmon is given for light polarised along c, where the crystal conducts best. That polarisation's ε₁ first rises through zero at 1.54 eV, but with an ε₂ of 9.6 that is too damped to count as a plasmon. The lowest zero that is sharp, or has little loss, is the plasmon at 11.57 eV.", "Up to 8 eV, the mean ε₂ of the transitions between bands has a local peak of 27 at 2.0 eV. For light polarised along c, the ε₂ of the transitions between bands is already over 1 at 0.3 eV, the lowest energy that is looked at, so no onset is given. A clear window, in which it stays under 1 just above the plasmon, is looked for only where the plasmon lies under 5 eV.", "At 633 nm, by axis, ε is −2.0 + 22i across c and 3.2 + 39i along c. Depending on the polarisation, it reflects 57% across c and 63% along c, a contrast of 6 points.", "Between 0.5 and 5 eV, a small sphere of it in water absorbs with its most prominent peak at 1.49 eV, where its cross-section for each volume is 11 μm² per μm³ and ε is −3.3 + 9.0i for the polarisation that absorbs most. By 5 eV that cross-section has risen further, to 100. The sphere's plasmon needs ε₁ near −3.5 and a small ε₂.", "From 1.54 eV to 1.98 eV, ε₁ is negative for one polarisation and positive for another. But to count as hyperbolic it has to be larger in size than ε₂ in both, and no such range is 0.05 eV wide. Within that stretch it comes nearest at 1.59 eV, where ε is −6.3 + 18i across c and 3.7 + 11i along c."]}, "run_times": {"this_property": ["r²SCAN single point with independent-particle optics (6 atoms, 704 k-points, 36 empty bands): 7.0 min on 4 vCPUs (AMD EPYC)."]}}